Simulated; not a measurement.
{"formula": "ZrTi3In3", "space_group": "P6_3/m", "property": "a calculation that gave no result", "of": {"calculation": "the spins' linear response", "settings": {"transition": "Curie", "functional": "r2SCAN"}}, "method": {"name": "the spins' linear response, for the crystal as relaxed in r²SCAN", "program": "dft"}, "notes": ["The remaining notes are on the crystal's structure and ground state.", "r²SCAN can give a metal moments that are too large, or that the real one lacks, and can choose the wrong order."], "caution": "The crystal's structure or ground state is in some doubt; see the notes after the results.", "structure": {"cell": {"a": 8.205, "c": 4.801}, "sites": [["Zr", "2c", "1/3", "2/3", 0.25], ["Ti", "6h", 0.0197, 0.2183, 0.25], ["In", "6h", 0.4497, 0.3707, 0.25]], "relaxed_in": "r²SCAN", "starting_structure": "a calculated one from the Alexandria database"}, "ground_state": {"method": "r²SCAN", "program": "dft", "energy_above_hull_meV_per_atom": 93, "magnetic_order": "ferrimagnetic", "kind_of_order_is_decided_in_this_method": false}, "notes_on_the_results": {"notes": ["The calculation in r²SCAN gave no ordering temperature. The response couldn't be completed, as happens where a moment dies on the finer mesh or the state is unstable, so there are no values.", "The remaining notes are on the crystal's structure and ground state.", "The magnetic order is undecided, since the lowest states are too close to rank with confidence.", "In its magnetic order, a distortion shifts atoms by up to 0.02 Å, which is averaged out in the structure that is given."]}, "run_times": {"this_calculation": ["r²SCAN single point (14 atoms, 48 k-points, spin-polarised, light settings): 49 s on 4 vCPUs (Intel Xeon).", "r²SCAN single point with exchange couplings, stopped by an error (14 atoms, 324 k-points, spin-polarised): 10 min on 16 vCPUs (Intel Xeon).", "Together these used 2.8 vCPU-hours."]}}